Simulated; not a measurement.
{"formula": "Al4SiO8", "space_group": "C2/m", "property": "quasiparticle band gap", "method": {"name": "G₀W₀ from r²SCAN, without phonons or spin–orbit coupling", "program": "dft", "known_error": "In our tests on 11 crystals to which it gave over 7 eV, G₀W₀ from r²SCAN missed the measured band gap by 0.45 eV on average and by up to 0.9, and was too wide in all five oxides and too narrow in three of four fluorides."}, "notes": ["Excitons absorb light below this gap: by some tens of meV in a covalent semiconductor, by up to several tenths of an eV in an oxide, and by 1 to 4 eV where molecular ions or separate groups, such as NO₂⁻ or VO₄³⁻, hold them.", "The DFT code gives the quasiparticle levels, and our own scripts extrapolate them in plane waves and k-points and interpolate them onto a denser mesh of k-points.", "Coordinates of k are in the reciprocal axes of the conventional cell."], "caution": "Some of these results are doubtful; see the notes after them.", "structure": {"cell": {"a": 11.779, "b": 2.854, "c": 9.036, "beta": 125.56}, "sites": [["Al", "4i", 0.2415, 0, 0.6399], ["Al", "4i", 0.4611, 0, 0.2804], ["Si", "2a", 0, 0, 0], ["O", "4i", 0.1116, 0, 0.6974], ["O", "4i", 0.1577, 0, 0.2116], ["O", "4i", 0.3558, 0, 0.5391], ["O", "4i", 0.4427, 0, 0.0728]], "relaxed_in": "r²SCAN", "starting_structure": "a calculated one from the Open Quantum Materials Database"}, "values": {"band_gap_eV": 8.17, "gap_type": "indirect, but nearly direct", "valence_top_at": "zone-boundary point k = (1, 0, −0.5)", "conduction_bottom_at": "Γ", "least_direct_gap_eV": 8.22, "least_direct_gap_at": "Γ", "numerical_error_eV": 0.09, "quasiparticle_weight_at_valence_top": 0.81, "quasiparticle_weight_at_conduction_bottom": 0.86, "gap_between_the_same_states_in_r²SCAN_eV": 5.53, "gap_between_the_same_states_with_bare_exchange_eV": 15.6}, "measured": ["Measured on Al4SiO8 (mullite, Pbam): band gap 7.7 eV (single crystal, 2:1-mullite).", "Measured on Al4SiO8 (mullite, Pbam): band gap 7.7 eV (single crystal, electron energy loss)."], "ground_state": {"method": "r²SCAN", "program": "dft", "energy_above_hull_meV_per_atom": 61, "band_gap_eV": 5.53, "magnetic_order": "none"}, "notes_on_the_results": {"notes": ["Those differ slightly, which adds to the error of any difference between the runs, and can by itself fail a check.", "Other k-points, in another valley or along a flat band, lie so near an edge in energy that whether the gap is direct is too close to tell. Taken at face value, the valence band is 0.02 eV lower at a point near k = (0.33, 0, −0.17) than at the zone-boundary point k = (1, 0, −0.5).", "On 48 k-points, with the screening and the empty bands cut off at 100 eV, G₀W₀'s gap is an unconverged 7.61 eV. Extrapolating the mesh, from 24 and 48 points, changes that by −0.01 eV. Extrapolating the basis, by runs with harder PAW files and cutoffs of up to 260 eV on a coarser mesh, and by a remainder that is fitted to higher cutoffs in small cells, changes it by +0.57 eV. The numerical error is about ±0.09 eV, mostly from the basis.", "Leaving out phonons usually makes so wide a gap wider than the real one, but G₀W₀ itself can fall short here, and the two errors then partly cancel: against measured gaps with the phonons' narrowing removed, G₀W₀ from r²SCAN was 0.3 eV too narrow in MgO and 0.9 in LiF."]}, "run_times": {"this_property": ["G₀W₀@r²SCAN quasiparticle energies with their ground state, 3 runs (13 atoms, 313 bands, 100 eV screening cutoff): from 7 s (6 k-points) to 24 s (48 k-points) on 4 vCPUs (AMD EPYC), summing to 45 s.", "G₀W₀@r²SCAN quasiparticle energies with their ground state, 3 runs (13 atoms, 6 k-points): from 36 s (350 bands, 105 eV screening cutoff) to 5.2 min (1,224 bands, 260 eV screening cutoff) on 4 vCPUs (AMD EPYC), summing to 7.3 min.", "r²SCAN single point with band energies (13 atoms, 80 k-points, bands at 17 k-points): 8 s on 4 vCPUs (AMD EPYC).", "Together these used 33 vCPU-minutes."]}}